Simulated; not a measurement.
{"formula": "NaNdO2", "space_group": "I4_1/amd", "property": "relaxed structure and formation energy", "method": {"name": "r²SCAN", "program": "our DFT code", "known_error": "On compounds of trivalent lanthanides with 4f in the core in our tests, it missed measured volumes by 1.5% and five formation enthalpies by 0.1 eV per atom on average. Its competing phases and elements may have used one too. Put on one zero, their energies agreed within 0.13 meV per atom in nine of ten, but about one magnetic run in fifty ended in another state."}, "notes": ["A learned potential took the relaxation's first steps, and DFT finished it. No distortion of lower symmetry was looked for, except any that an order of spins or orbitals brings, so the crystal may be unstable against one.", "The hull is built from a list of measured and predicted phases of these elements, in the same method. Most of those were relaxed by a learned potential and then loosely by DFT, which in a few left the potential's cell as it was.", "The formation energy is relative to bcc Na, double hcp Nd and O₂ molecules.", "Nd is calculated as trivalent, with its 4f electrons held in the core, so their moment and levels are left out. Its PAW file is pslibrary's, regenerated with an added f projector that was set by agreement with VASP.", "Holding 4f in the core leaves false steps in formation energy from one lanthanide to the next. In our tests against measurement, and relative to La₂O₃, the sesquioxides in plain r²SCAN are bound too weakly by 0.4 eV for each Pr, 0.25 for Nd and 0.1 for Sm, and too strongly by up to 0.1 for Tb to Er and 0.2 for Tm. Gd's and Lu's, with 4f in the valence, are 0.15 and 0.2 too weak on that scale. The steps are smaller in alloys. The energy above the hull mostly cancels these steps. A frozen 4f shell overstates the lanthanides' contraction. In our r²SCAN tests against measured cells, insulators' volumes were typically 2% too large with Pr or Nd and 1 to 2% too small with Dy to Tm, against 0.5% too large with Y, La or Lu.", "The gap in r²SCAN is usually too narrow, but the 4f levels that are left out, above all Pr's and Tb's, can really lie inside a wide gap, and make the real one narrower still."], "caution": "Some of these results are doubtful; see the notes after them.", "structure": {"origin_choice": 2, "cell": {"a": 4.748, "c": 10.958}, "sites": [["Na", "4a", 0, 0.75, 0.125], ["Nd", "4b", 0, 0.25, 0.375], ["O", "8e", 0, 0.25, 0.1552]], "relaxed_in": "r²SCAN", "before_relaxation": {"source": "a calculated one from the Materials Project", "space_group": "I4_1/amd", "origin_choice": 2, "cell": {"a": 4.741, "c": 10.974}, "sites": [["Na", "4a", 0, 0.75, 0.125], ["Nd", "4b", 0, 0.25, 0.375], ["O", "8e", 0, 0.25, 0.1557]]}}, "values": {"formation_energy_eV_per_atom": -2.865, "energy_above_hull_meV_per_atom": 0, "band_gap_eV": 4.04, "gap_is_direct": false, "least_direct_gap_eV": 4.08, "density_g_per_cm3": 5.36, "volume_Å3_per_atom": 15.44, "magnetic_order_without_4f_moments": "none", "dimensions_of_bonding": 3, "is_polar": false, "nearest_neighbours_Å": {"Na–O": 2.4, "Nd–O": 2.4}, "neighbours": {"Na": "6 O (4 at 2.40 and 2 at 3.07 Å) [NaO₆ octahedron, uneven bonds, angles 82 to 98°]", "Nd": "6 O (4 at 2.40 and 2 at 2.41 Å) [NdO₆ octahedron, angles 82 to 98°]", "O": "3 Na (2 at 2.40 and 1 at 3.07 Å) and 3 Nd (2 at 2.40 and 1 at 2.41 Å)"}, "shortest_distances_of_other_pairs_Å": {"Na–Nd": 3.36, "Na–Na": 3.63, "Nd–Nd": 3.63}, "lowest_mixture_of_other_formulas": [{"formula": "Nd2O3", "space_group": "Ia-3", "share_of_atoms": 0.625, "formation_energy_eV_per_atom": -3.616, "structure_is_from": "the Materials Project"}, {"formula": "Na2O", "space_group": "Fm-3m", "share_of_atoms": 0.375, "formation_energy_eV_per_atom": -1.356, "structure_is_from": "the Materials Project"}], "energy_above_that_mixture_meV_per_atom": -96}, "notes_on_the_results": {"notes": ["Through its 6 O, Na shares edges with 4 Na and 8 Nd, and corners with 4 Na (Na–O–Na 164°) and 2 Nd. Through its 6 O, Nd shares edges with 8 Na and 4 Nd, and corners with 2 Na and 4 Nd (Nd–O–Nd 164°).", "Learned potentials relaxed some other structures of this formula and put them higher, and DFT didn't calculate them, so one may still be lower. The nearest is in space group C2/c, and is estimated to lie about 20 meV per atom higher.", "The relaxed crystal is itself among the listed phases, one from the Materials Project, and the Materials Project or the COD lists a sample in its space group.", "No moments survive from a start with parallel spins.", "The band gap is indirect, from the zone-boundary point k = (0, 0, 1) to Γ. The least direct gap lies at Γ. Here k is in the reciprocal axes of the conventional cell."]}, "run_times": {"relaxation_and_ground_state": ["Our DFT code, r²SCAN single point, 2 runs (8 atoms): 6 s (75 k-points, spin-polarised) and 7 s (400 k-points) on 4 vCPUs (AMD EPYC).", "Our DFT code, r²SCAN relaxation (8 atoms, 75 k-points, 6 steps): 9 s on 4 vCPUs (AMD EPYC).", "Our DFT code, r²SCAN single point with band energies, 4 runs (8 atoms, 75 k-points): from 5 s (bands at 7 k-points) to 8 s (bands at 55 k-points) on 4 vCPUs, summing to 24 s.", "Together these used 3.1 vCPU-minutes."]}}